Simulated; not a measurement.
{"material": "amorphous Zr₆₆Sr₁₈Al₁₆ oxide", "nominal_atomic_percent": {"Al": 5.84, "O": 63.5, "Sr": 6.57, "Zr": 24.09}, "how_its_cells_were_made": "The learned potential PET-MAD-S 1.6 cooled 6 melts of about 101 atoms (starting temperature 3800 to 4300 K) at 83 to 95 K/ps, with its pressure corrected to DFT's, to 45% of their starting temperature, and then to 300 K in a few ps. VASP, in r²SCAN+rVV10 without spin, then relaxed each glass's atoms and volume at 0 K. Springs kept the hot anions from pairing. So fast a quench leaves more disorder than a real glass has, and the composition may really crystallise or unmix.", "cell": "Number 2 of 6. One cell's values scatter about the glass's.", "atoms_in_the_cell": {"Al": 6, "O": 63, "Sr": 6, "Zr": 24}, "structure": {"method": "A learned potential's quench, last relaxed in r²SCAN+rVV10 by our DFT code.", "cubic_cell_side_angstrom": 10.918, "positions_angstrom": {"Al": [[6.57, 2.42, 4.17], [3.35, 5.86, 9.1], [10.5, 8.88, 2.74], [4.35, 2.83, 2.65], [6.4, 5.84, 8.08], [4.46, 4.07, 6.4]], "O": [[1.06, 4.93, 1.09], [7.03, 6.79, 6.74], [6.31, 6.14, 1.72], [4.56, 6.33, 7.94], [1.06, 7.9, 1.96], [1.93, 1.81, 8.74], [10.05, 10.33, 5.52], [3.87, 7.2, 2.02], [0.95, 9.67, 3.76], [0.12, 3.35, 6.49], [7.63, 3.4, 5.32], [6.72, 6.64, 4.22], [8.97, 5.53, 0.26], [8.0, 1.49, 3.4], [8.6, 5.73, 2.85], [3.98, 0.43, 7.27], [8.84, 2.39, 8.69], [6.33, 0.7, 5.26], [3.58, 4.52, 2.8], [0.11, 3.13, 9.82], [2.69, 9.99, 1.74], [8.73, 1.13, 6.4], [2.96, 2.05, 3.7], [4.39, 5.6, 10.62], [9.49, 7.87, 1.67], [4.09, 5.46, 5.36], [8.0, 4.77, 8.12], [5.68, 4.11, 7.66], [9.38, 3.4, 1.96], [2.68, 4.28, 9.6], [1.64, 0.57, 5.89], [6.83, 8.56, 1.01], [3.5, 10.31, 4.08], [3.74, 2.77, 0.95], [6.09, 3.79, 2.91], [5.31, 1.43, 3.14], [1.84, 8.72, 7.27], [4.21, 8.86, 10.6], [10.85, 0.32, 8.06], [4.41, 7.74, 4.45], [9.45, 10.35, 2.8], [6.43, 1.48, 8.31], [6.6, 6.93, 9.54], [0.2, 8.41, 10.11], [1.87, 7.48, 4.91], [5.02, 2.87, 5.26], [2.07, 5.97, 7.58], [10.11, 8.3, 7.33], [1.88, 10.48, 9.89], [5.89, 0.67, 10.71], [4.74, 8.69, 6.76], [0.83, 1.1, 1.33], [0.09, 5.38, 3.84], [2.91, 3.48, 6.9], [7.49, 3.27, 10.8], [7.58, 9.57, 6.37], [9.85, 7.95, 4.24], [9.45, 0.98, 0.16], [10.68, 5.48, 8.69], [2.33, 7.1, 9.86], [8.09, 10.21, 9.22], [0.11, 1.63, 3.88], [7.0, 9.21, 3.78]], "Sr": [[4.37, 2.36, 9.39], [1.85, 4.11, 4.63], [8.87, 5.5, 5.3], [5.63, 9.96, 8.63], [8.69, 8.01, 10.31], [5.27, 10.43, 1.72]], "Zr": [[9.24, 4.24, 9.63], [10.56, 5.92, 2.08], [10.73, 1.47, 5.91], [0.27, 8.65, 5.54], [2.77, 8.47, 3.3], [1.82, 0.54, 3.08], [2.1, 8.8, 0.11], [9.74, 1.47, 2.18], [1.31, 3.84, 8.14], [7.66, 4.38, 1.6], [5.39, 7.3, 0.18], [7.61, 1.29, 10.04], [0.44, 1.18, 10.16], [6.3, 8.18, 5.58], [4.34, 0.9, 5.2], [7.45, 2.84, 7.24], [9.12, 10.2, 7.54], [8.13, 10.72, 4.57], [0.67, 7.29, 8.55], [3.4, 7.25, 6.39], [2.12, 10.87, 7.76], [7.69, 7.6, 2.61], [2.94, 4.6, 0.78], [4.95, 5.96, 3.41]]}}, "density": {"method": "The volume that VASP's r²SCAN+rVV10 gave after the learned potential's quench.", "known_error": "It was 4% from the measured density (root mean square) in 45 oxide glasses and dense films.", "g_per_cm3": 4.96}, "thermal_conductivity": {"method": "Calculated by the harmonic theory of Allen and Feldman, in r²SCAN+rVV10 without spin, by our plane-wave PAW DFT code. That relaxed the cell's atoms again at its volume, to 0.003 eV/Å, and found its force constants by perturbation theory, at 500 eV and Γ. They were interpolated to 4×4×4 wavevectors, with the long-ranged forces of the Born charges. A mode's diffusivity sums its couplings to the others by the heat flux, and we gave that sum's delta function a Gaussian's standard deviation of 1.2 meV, which is four spacings of the lower half of the modes. The modes have Bose–Einstein statistics, and the structure is frozen at every temperature. Anharmonicity, the long free paths of sound waves, any electrons' heat and a film's interfaces are left out.", "known_error": "It usually reads low, and it failed its check on films. For about 55 bulk oxide glasses at room temperature, it gave a median 0.8 of the measured value, and 0.65 to 1.1 for eight in ten. About a quarter of those were measured as diffusivities, which we multiplied by our own heat capacities. For 19 oxide and nitride films the median was 0.8 too, but that range was 0.5 to 1.6, and it predicted the changes between one laboratory's films no better than assuming none. In–Zn and In–Ga–Zn oxides read 0.45 to 0.75, and no oxide of Hf or Zr could be checked. Other temperatures are nearly unchecked, and the cold values can be much lower still, as Si₃N₄'s was at 100 K.", "at_300_k_w_per_m_k": 0.88, "along_x_y_and_z_at_300_k_w_per_m_k": [0.919, 0.838, 0.884], "by_temperature_w_per_m_k": {"100 K": 0.424, "150 K": 0.599, "200 K": 0.726, "250 K": 0.817, "300 K": 0.88, "400 K": 0.959, "500 K": 1.0, "600 K": 1.03}}, "dielectric_response": {"method": "Perturbation theory in r²SCAN+rVV10 by our DFT code, on a shifted 2×2×2 mesh, with the ions' part from the harmonic modes at Γ. One soft mode can dominate that part in a cell.", "known_error": "These weren't themselves checked against measurements. In 356 oxide cells both constants were a median 2% above those of a method in VASP, whose static constant erred by about 25% against measured oxides. That one was 1.6 to 1.8 times too high for five of nine films with much La or Zr, and only 0.4 to 0.6 of the four highest measured constants, those of Nb₂O₅, SrTa₂O₆, LaLuO₃ and a bismuth borate.", "electronic_dielectric_constant": 4.06, "static_dielectric_constant": 18.2, "mean_born_charges_e": {"Al": 2.98, "O": -2.39, "Sr": 2.63, "Zr": 4.87}}, "run_times": ["r²SCAN+rVV10 relaxation, perturbation theory with a field and Allen–Feldman sums in our DFT code (99 atoms): 537 s on 16 vCPUs (AMD EPYC)."]}